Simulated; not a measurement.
{"formula": "Ag2O3", "space_group": "Fdd2", "property": "point defect", "of": {"defect": "interstitial Cu"}, "method": {"name": "HSE06 supercell at one k-point, with the atoms held where r²SCAN left them after a search in PBEsol, and corrected for its size", "program": "VASP 6.6.1, with our DFT code for the band gap and the permittivities, and pydefect 0.10.1 for the correction", "known_error": "Twelve levels of V to Ni in five semiconductors, none an oxide or halide, lay 0.2 eV too near the valence band on average and up to 0.75."}, "notes": ["Charges from +3 to −1 were calculated, in a supercell of 80 atoms whose images lie 10.5 Å apart. There, at one mean-value k-point, away from Γ, VASP relaxed 19 defect structures with PBEsol, and then, with r²SCAN, the best at each charge that the defect held. A relaxation stops, often at its first step in the second functional, once it is predicted to gain under 4 meV more in the first or 8 meV in the second, and that gain is counted. One that runs out of steps may have up to 50 meV left. The size correction (after Kumagai and Oba) uses a static permittivity of 9.2 to 15.6 by axis.", "VASP then ran HSE06 on four of the defect's structures and on the perfect cell, with the atoms held. Those are the states that were stable in r²SCAN or might become so, with any other spin that lay lowest in PBEsol but that neither of the two could hold, and the hybrid hasn't tested any other charge. The valence-band top is the perfect cell's highest level, moved by r²SCAN's step from its k-point to the true top, and the gap of 1.8 eV is HSE06's by our DFT code.", "Where Cu has a partly filled d or f shell, its levels are less sure, since its structures and spins come from semilocal functionals, and a hybrid too can misplace such a shell.", "Each charge's spin was chosen at a k-point that splits degenerate levels, and in PBEsol unless another came close there, so a higher one may be the true one. Only its likeliest places were calculated, so a lower one may have been missed. Only the nearest neighbours are listed, so longer bonds may be left out.", "The remaining notes are on the crystal's structure and ground state.", "In our tests on oxides and fluorides of Cu or Ag that is beyond divalent, the gap in r²SCAN was typically 45 to 65% narrower than HSE06's, which may itself be too wide."], "caution": "Some of these results are doubtful; see the notes after them.", "structure": {"cell": {"a": 10.495, "b": 12.902, "c": 3.695}, "sites": [["Ag", "16b", 0.1175, 0.2035, 0], ["O", "8a", 0, 0, 0.0864], ["O", "16b", 0.0173, 0.3323, 0.1199]], "relaxed_in": "r²SCAN", "starting_structure": "a measured one from the Crystallography Open Database"}, "values": {"host_band_gap_eV": 1.75, "stable_charges": [2, 1, 0], "transition_levels": [{"charges": "+2/+1", "above_valence_band_eV": 0.76, "below_conduction_band_eV": 0.99}, {"charges": "+1/0", "above_valence_band_eV": null, "below_conduction_band_eV": null}]}, "ground_state": {"method": "r²SCAN", "program": "our DFT code", "energy_above_hull_meV_per_atom": 86, "magnetic_order": "none"}, "notes_on_the_results": {"notes": ["A carrier is widely spread in the hybrid. In so small a cell its exchange with itself and the size correction then make its level too deep, so that isn't settled.", "As the Fermi level rises through the gap, the defect's charge goes from +2 to +1, then 0. (+2/+1) lies 0.76 eV above the valence-band top and 0.99 eV below the conduction-band bottom. (+1/0) isn't settled, and came out 1.36 eV above the valence-band top and 0.39 eV below the conduction-band bottom. No negative state was found to be stable in the gap (though the crossing (0/−1) lies only 0.25 eV inside the conduction band).", "Counting from the valence-band top, the study from r²SCAN's energies, in the same gap, has (+2/+1) at 1.23 eV; (+1/0) at 1.48 eV.", "At a charge of +1, with two unpaired electrons and 50% of the atoms' spin on one Cu and one Ag, it has 4 O at 1.87 to 1.91 Å, and one Ag atom has moved 1.4 Å away from it. At a charge of 0, with one unpaired electron and 56% of the atoms' spin on one Cu, it has 4 O at 1.87 to 1.91 Å, and one Ag atom has moved 1.4 Å away from it. At a charge of +2, with one unpaired electron and 56% of the atoms' spin on one Ag and one O, it has 4 O at 1.84 to 1.90 Å, and one Ag atom has moved 1.5 Å away from it.", "At a charge of 0, HSE06 leaves a force of 1.2 eV/Å, net of any in the perfect cell, on an atom, so that state might gain up to some tenths of an eV by relaxing. At a charge of 0 a carrier has a wide orbital, which in so small a cell gains up to 0.13 eV too much by exchange with itself, so it may be bound that much less."]}, "run_times": {"this_property": ["Our DFT code, r²SCAN single point (10 atoms, 81 k-points): 11 s on 4 vCPUs (AMD EPYC).", "Our DFT code, HSE06 single point with band energies (10 atoms, 192 k-points, bands at 5 k-points): 1.9 min on 16 vCPUs (AMD EPYC).", "Our DFT code, r²SCAN single point with band energies (10 atoms, 192 k-points, bands at 4 k-points): 13 s on 4 vCPUs (AMD EPYC).", "Our DFT code, r²SCAN DFPT Γ-point phonons, permittivity and Born charges with their ground state (10 atoms, 192 k-points, further k-points of its own for the field's response): 2.8 min on 4 vCPUs (Intel Xeon Platinum 8488C).", "pydefect, finite-size charge corrections, 25 runs: 2 to 3 s each on 4 vCPUs, summing to 54 s.", "Its runs, timed or not, include those on the perfect crystal, and the semilocal search for the defect's structures."]}}